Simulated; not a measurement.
{"series": "The ions of MoOₙ(NH2), in the gas", "what_changes": "the number of O ligands, n", "about": "These values are gathered from the members' own records, and the series may have further members that aren't given here. A pair of members is compared in the methods that have both. The methods disagree on it if two put it in opposite orders, each by more than any stated margin, and it's otherwise too close to tell if one is within that margin. Signs are counted likewise. A percentage is null where the mean size is within the margin. Agreement between methods doesn't show that they're right.", "quantities": [{"quantity": "the vertical ionisation energy, in eV", "methods_and_checks": ["Single points in PySCF, in a triple-zeta basis with diffuse functions (quadruple zeta for CCSD(T)), on ωB97X-D3(BJ) structures, with a shared spin–orbit shift and, unless the value is vertical, zero-point energy. A member may never have been made. The check that follows covers only the members that are marked as within it. On 24 measured vertical ionisation energies of transition metals' compounds (d⁰ and d¹⁰ halides and oxides, metallocenes and two carbonyls), ωB97M-V is off by a mean of 0.22 eV (2.3%), which passes the limit of 5% that was set beforehand, as do its trends."], "members": [{"member": "Mo(NH2)", "note": "Mo(NH2) keeps 1 imaginary mode, of up to 197i cm⁻¹, which pushing the atoms that way didn't remove.", "ωB97M-V": 6.81, "PBE0-D3(BJ)": 6.83, "r²SCAN-D4": 6.83, "B2GP-PLYP-D3(BJ)": 6.87, "CCSD(T)": 6.78}, {"member": "MoO(NH2)", "ωB97M-V": 7.66, "PBE0-D3(BJ)": 7.76, "r²SCAN-D4": 7.82, "B2GP-PLYP-D3(BJ)": 7.58, "CCSD(T)": 7.72}, {"member": "MoO2(NH2)", "ωB97M-V": 8.91, "PBE0-D3(BJ)": 8.87, "r²SCAN-D4": 8.72, "B2GP-PLYP-D3(BJ)": 8.49, "CCSD(T)": 8.69}], "agreement": {"margin": 0.05, "all methods": {"on_each_member's_sign": {"agree": 3, "disagree": 0}, "on_each_pair's_order": {"agree": 3, "disagree": 0}}, "PBE0-D3(BJ) against ωB97M-V": {"on_each_member's_sign": {"agree": 3, "disagree": 0}, "on_each_pair's_order": {"agree": 3, "disagree": 0}, "mean_difference": 0.0267, "mean_absolute_difference_as_percent_of_the_mean_size": 0.7, "mean_absolute_difference_in_changes_between_members_as_percent_of_their_mean_size": 6.7}, "r²SCAN-D4 against ωB97M-V": {"on_each_member's_sign": {"agree": 3, "disagree": 0}, "on_each_pair's_order": {"agree": 3, "disagree": 0}, "mean_difference": -0.00333, "mean_absolute_difference_as_percent_of_the_mean_size": 1.6, "mean_absolute_difference_in_changes_between_members_as_percent_of_their_mean_size": 16.7}, "B2GP-PLYP-D3(BJ) against ωB97M-V": {"on_each_member's_sign": {"agree": 3, "disagree": 0}, "on_each_pair's_order": {"agree": 3, "disagree": 0}, "mean_difference": -0.147, "mean_absolute_difference_as_percent_of_the_mean_size": 2.4, "mean_absolute_difference_in_changes_between_members_as_percent_of_their_mean_size": 22.9}, "CCSD(T) against ωB97M-V": {"on_each_member's_sign": {"agree": 3, "disagree": 0}, "on_each_pair's_order": {"agree": 3, "disagree": 0}, "mean_difference": -0.0633, "mean_absolute_difference_as_percent_of_the_mean_size": 1.3, "mean_absolute_difference_in_changes_between_members_as_percent_of_their_mean_size": 13.3}}}, {"quantity": "the adiabatic ionisation energy, in eV", "methods_and_checks": ["Single points in PySCF, in a triple-zeta basis with diffuse functions (quadruple zeta for CCSD(T)), on ωB97X-D3(BJ) structures, with a shared spin–orbit shift and, unless the value is vertical, zero-point energy. A member may never have been made. Each ion has the lowest form that any start reached. Other isomers weren't searched for, and may lie lower. The check that follows covers only the members that are marked as within it. On 23 measured adiabatic ionisation energies of transition metals' compounds (small oxides, carbonyls, Cp compounds and three monofluorides), ωB97M-V is off by a mean of 0.22 eV (2.9%), which passes the limit of 5% that was set beforehand, as do its trends."], "members": [{"member": "Mo(NH2)", "note": "Mo(NH2) keeps 1 imaginary mode, of up to 197i cm⁻¹, which pushing the atoms that way didn't remove.", "ωB97M-V": 6.75, "PBE0-D3(BJ)": 6.77, "r²SCAN-D4": 6.78, "B2GP-PLYP-D3(BJ)": 6.73, "CCSD(T)": 6.71}, {"member": "MoO(NH2)", "ωB97M-V": 7.54, "PBE0-D3(BJ)": 7.64, "r²SCAN-D4": 7.72, "B2GP-PLYP-D3(BJ)": 7.52, "CCSD(T)": 7.66}, {"member": "MoO2(NH2)", "ωB97M-V": 8.61, "PBE0-D3(BJ)": 8.53, "r²SCAN-D4": 8.43, "B2GP-PLYP-D3(BJ)": 8.26, "CCSD(T)": 8.46}], "agreement": {"margin": 0.05, "all methods": {"on_each_member's_sign": {"agree": 3, "disagree": 0}, "on_each_pair's_order": {"agree": 3, "disagree": 0}}, "PBE0-D3(BJ) against ωB97M-V": {"on_each_member's_sign": {"agree": 3, "disagree": 0}, "on_each_pair's_order": {"agree": 3, "disagree": 0}, "mean_difference": 0.0133, "mean_absolute_difference_as_percent_of_the_mean_size": 0.9, "mean_absolute_difference_in_changes_between_members_as_percent_of_their_mean_size": 9.7}, "r²SCAN-D4 against ωB97M-V": {"on_each_member's_sign": {"agree": 3, "disagree": 0}, "on_each_pair's_order": {"agree": 3, "disagree": 0}, "mean_difference": 0.01, "mean_absolute_difference_as_percent_of_the_mean_size": 1.7, "mean_absolute_difference_in_changes_between_members_as_percent_of_their_mean_size": 19.4}, "B2GP-PLYP-D3(BJ) against ωB97M-V": {"on_each_member's_sign": {"agree": 3, "disagree": 0}, "on_each_pair's_order": {"agree": 3, "disagree": 0}, "mean_difference": -0.13, "mean_absolute_difference_as_percent_of_the_mean_size": 1.7, "mean_absolute_difference_in_changes_between_members_as_percent_of_their_mean_size": 17.7}, "CCSD(T) against ωB97M-V": {"on_each_member's_sign": {"agree": 3, "disagree": 0}, "on_each_pair's_order": {"agree": 3, "disagree": 0}, "mean_difference": -0.0233, "mean_absolute_difference_as_percent_of_the_mean_size": 1.4, "mean_absolute_difference_in_changes_between_members_as_percent_of_their_mean_size": 14.5}}}, {"quantity": "the adiabatic electron affinity, in eV", "methods_and_checks": ["Single points in PySCF, in a triple-zeta basis with diffuse functions (quadruple zeta for CCSD(T)), on ωB97X-D3(BJ) structures, with a shared spin–orbit shift and, unless the value is vertical, zero-point energy. A member may never have been made. Each ion has the lowest form that any start reached. Other isomers weren't searched for, and may lie lower. The check that follows covers only the members that are marked as within it. On 36 measured adiabatic electron affinities of transition metals' compounds (mostly oxides and carbonyls, with only two halides), ωB97M-V is off by a mean of 0.20 eV (9.8%), which passes the limit of 12% that was set beforehand, as do its trends."], "members": [{"member": "Mo(NH2)", "note": "Mo(NH2) keeps 1 imaginary mode, of up to 197i cm⁻¹, which pushing the atoms that way didn't remove.", "ωB97M-V": 0.61, "PBE0-D3(BJ)": 0.4, "r²SCAN-D4": 0.4, "B2GP-PLYP-D3(BJ)": 0.51, "CCSD(T)": 0.69}, {"member": "MoO(NH2)", "note": "In the reference determinant of B2GP-PLYP-D3(BJ), MoO(NH2)⁻ is a mixture of spins (⟨S²⟩ is 2.26, against 2.00 for a pure triplet), which makes B2GP-PLYP-D3(BJ) less sure.", "ωB97M-V": 0.94, "PBE0-D3(BJ)": 0.71, "r²SCAN-D4": 0.65, "B2GP-PLYP-D3(BJ)": 0.82, "CCSD(T)": 0.95}, {"member": "MoO2(NH2)", "ωB97M-V": 1.71, "PBE0-D3(BJ)": 1.48, "r²SCAN-D4": 1.39, "B2GP-PLYP-D3(BJ)": 1.53, "CCSD(T)": 1.69}], "agreement": {"margin": 0.05, "all methods": {"on_each_member's_sign": {"agree": 3, "disagree": 0}, "on_each_pair's_order": {"agree": 3, "disagree": 0}}, "PBE0-D3(BJ) against ωB97M-V": {"on_each_member's_sign": {"agree": 3, "disagree": 0}, "on_each_pair's_order": {"agree": 3, "disagree": 0}, "mean_difference": -0.223, "mean_absolute_difference_as_percent_of_the_mean_size": 20.6, "mean_absolute_difference_in_changes_between_members_as_percent_of_their_mean_size": 1.8}, "r²SCAN-D4 against ωB97M-V": {"on_each_member's_sign": {"agree": 3, "disagree": 0}, "on_each_pair's_order": {"agree": 3, "disagree": 0}, "mean_difference": -0.273, "mean_absolute_difference_as_percent_of_the_mean_size": 25.2, "mean_absolute_difference_in_changes_between_members_as_percent_of_their_mean_size": 10.0}, "B2GP-PLYP-D3(BJ) against ωB97M-V": {"on_each_member's_sign": {"agree": 3, "disagree": 0}, "on_each_pair's_order": {"agree": 3, "disagree": 0}, "mean_difference": -0.133, "mean_absolute_difference_as_percent_of_the_mean_size": 12.3, "mean_absolute_difference_in_changes_between_members_as_percent_of_their_mean_size": 7.3}, "CCSD(T) against ωB97M-V": {"on_each_member's_sign": {"agree": 3, "disagree": 0}, "on_each_pair's_order": {"agree": 3, "disagree": 0}, "mean_difference": 0.0233, "mean_absolute_difference_as_percent_of_the_mean_size": 3.4, "mean_absolute_difference_in_changes_between_members_as_percent_of_their_mean_size": 9.1}}}, {"quantity": "the peak of the total cross section for ionisation by electrons, in Å²", "methods_and_checks": ["The binary-encounter-Bethe (BEB) model, on PySCF's Hartree–Fock orbitals with its threshold moved to DFT's ionisation energy, or on G₀W₀'s levels from ωB97X-D3(BJ). Both have core potentials beyond Ne. On 1 measured peak cross section of a transition metal's compound, BEB on Hartree–Fock's levels is off by 0.30 Å² (2.0%), but that is too few to judge."], "members": [{"member": "Mo(NH2)", "note": "Mo(NH2) keeps 1 imaginary mode, of up to 197i cm⁻¹, which pushing the atoms that way didn't remove.", "BEB on Hartree–Fock's levels": 8.99, "BEB on G₀W₀'s levels": 10.4}, {"member": "MoO(NH2)", "BEB on Hartree–Fock's levels": 8.53, "BEB on G₀W₀'s levels": 10.1}, {"member": "MoO2(NH2)", "BEB on Hartree–Fock's levels": 8.93, "BEB on G₀W₀'s levels": 10.6}], "agreement": {"BEB on G₀W₀'s levels against BEB on Hartree–Fock's levels": {"on_each_member's_sign": {"agree": 3, "disagree": 0}, "on_each_pair's_order": {"agree": 2, "disagree": 1}, "mean_difference": 1.55, "mean_absolute_difference_as_percent_of_the_mean_size": 17.6, "mean_absolute_difference_in_changes_between_members_as_percent_of_their_mean_size": 56.5}}}, {"quantity": "the mean static electronic polarisability, in Å³", "methods_and_checks": ["ωB97M-V without its VV10 term, in PySCF, with all electrons in x2c-TZVPPall and diffuse functions. The polarisability is the electronic part alone, from the dipole in small static fields. The check that follows covers only the members that are marked as within it. On 16 measured polarisabilities (of hydrides, halides, three metallocenes and OsO4), ωB97M-V is off by a mean of 0.31 Å³ (3.6%), which passes the limit of 6% that was set beforehand, as do its trends."], "members": [{"member": "Mo(NH2)", "note": "Mo(NH2) keeps 1 imaginary mode, of up to 197i cm⁻¹, which pushing the atoms that way didn't remove.", "ωB97M-V": 11.2}, {"member": "MoO(NH2)", "ωB97M-V": 9.18}, {"member": "MoO2(NH2)", "ωB97M-V": 8.15}]}]}